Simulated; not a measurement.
{"formula": "Ni5Pd5Pt2", "space_group": "C2/m", "property": "electric field gradients and quadrupole couplings", "method": {"name": "r²SCAN", "program": "our DFT code", "known_error": "These runs use our DFT code's usual PAW data, as the ground state did."}, "notes": ["The gradients are for atoms at rest. Vzz is the tensor's principal value of largest size. A coupling is the size of eQVzz/h, for the isotope's tabulated quadrupole moment Q (Stone, IAEA, INDC(NDS)-0833, 2021). A site's number counts its element's sites in the structure's order.", "Spin–orbit coupling is left out, which can move the gradients at and beside Pt. In our tests it moved some heavy elements' by next to nothing, and Bi's in Bi₂Se₃ by over half.", "We haven't compared a gradient at Pt with measurement, so the known error doesn't cover it.", "The gradients are those of the magnetic state, whose order, uneven filling of the orbitals or slight distortion can give a site a gradient or an asymmetry that the structure's symmetry forbids. Where it makes a site's atoms differ, the largest is given. An NQR line leaves out the hyperfine field of that order, which would split it.", "The remaining notes are on the crystal's structure and ground state.", "r²SCAN can give a metal moments that are too large, or that the real one lacks, and can choose the wrong order."], "caution": "Some of these results are doubtful; see the notes after them.", "structure": {"cell": {"a": 11.546, "b": 3.646, "c": 8.562, "beta": 117.02}, "sites": [["Ni", "2a", 0, 0, 0], ["Ni", "4i", 0.0776, 0, 0.7469], ["Ni", "4i", 0.1712, 0, 0.5005], ["Pd", "2d", 0, 0.5, 0.5], ["Pd", "4i", 0.2565, 0, 0.2572], ["Pd", "4i", 0.3397, 0, 0.005], ["Pt", "4i", 0.4154, 0, 0.7422]], "relaxed_in": "r²SCAN", "starting_structure": "a calculated one from the Alexandria database"}, "values": {"sites": {"Ni1": {"Vzz_1e21_V_per_m2": -5.21, "asymmetry": 0.67, "isotope": "61Ni", "quadrupole_coupling_size_MHz": 20.4, "highest_NQR_line_MHz": 11.0}, "Ni2": {"Vzz_1e21_V_per_m2": 4.32, "asymmetry": 0.04, "isotope": "61Ni", "quadrupole_coupling_size_MHz": 16.9, "highest_NQR_line_MHz": 8.46}, "Ni3": {"Vzz_1e21_V_per_m2": 1.14, "asymmetry": 0.17, "isotope": "61Ni", "quadrupole_coupling_size_MHz": 4.46, "highest_NQR_line_MHz": 2.24}, "Pd1": {"Vzz_1e21_V_per_m2": -2.26, "asymmetry": 0.77, "isotope": "105Pd", "quadrupole_coupling_size_MHz": 36.1, "highest_NQR_line_MHz": 9.92}, "Pd2": {"Vzz_1e21_V_per_m2": -0.53, "asymmetry": 0.24, "isotope": "105Pd", "quadrupole_coupling_size_MHz": 8.53, "highest_NQR_line_MHz": 2.53}, "Pd3": {"Vzz_1e21_V_per_m2": 1.15, "asymmetry": 0.95, "isotope": "105Pd", "quadrupole_coupling_size_MHz": 18.3, "highest_NQR_line_MHz": 4.88}, "Pt": {"Vzz_1e21_V_per_m2": -3.79, "asymmetry": 0.66, "Vzz_axis": "at 47° to its shortest bond (to Ni)"}}}, "ground_state": {"method": "r²SCAN", "program": "our DFT code", "energy_above_hull_meV_per_atom": 43, "magnetic_order": "ferromagnetic"}, "notes_on_the_results": {"notes": ["At Pt, a coarser mesh of k-points changes the gradient by 8%.", "By Löwdin's projections in our DFT code, Pt's d orbitals hold 9.05 electrons, and dxy + dx²−y² − (dxz + dyz)/2 − dz² is +0.01, with z along the axis of Vzz. These counts move charge from anions to cations, so they compare only between sites with like neighbours, and to about 0.03 electron. A positive imbalance makes Vzz more positive, but uneven p orbitals, which aren't counted, often outweigh it.", "The gradient at Pd1, Pd2, Pd3 and Pt is what is left of large parts that cancel. In our repeats of gradients over 0.3 × 10²¹ V/m² that passed our other checks, our DFT code's and VASP's sizes differed by over a quarter at 3 of 36 sites of Pd.", "The gradient at Ni1, Ni2 and Ni3 is less sure than the known error says. In our repeats of gradients over 0.3 × 10²¹ V/m² that passed our other checks, our DFT code's and VASP's sizes differed by over a quarter at 17 of 48 sites of Ni, against 4% of the sites of most other elements.", "At Ni1, Ni2, Ni3, Pd1, Pd2 and Pd3, a coarser mesh of k-points may change the gradient by up to a quarter, or by 0.04 × 10²¹ V/m² where it is small.", "Where the asymmetry is near 1, Vzz's sign and axis say little."]}, "run_times": {"this_property": ["Our DFT code, r²SCAN single point with electric field gradients, 3 runs (12 atoms, 1,152 k-points, spin-polarised): 4.7 to 6.5 min each on 16 vCPUs (Intel Xeon), summing to 16 min.", "Our DFT code, r²SCAN search for the lowest filling of the orbitals with electric field gradients (12 atoms, 1,152 k-points, spin-polarised): 7.6 min on 16 vCPUs (Intel Xeon).", "Our DFT code, r²SCAN single point with electric field gradients on a coarser k-mesh as a check (12 atoms, 640 k-points, spin-polarised): 89 s on 16 vCPUs (Intel Xeon).", "Our DFT code, r²SCAN single point (12 atoms, 640 k-points, spin-polarised): 2.3 min on 16 vCPUs (AMD EPYC).", "Together these used 7.4 vCPU-hours."]}}